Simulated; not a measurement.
{"formula": "PrErH2Cl4", "space_group": "P-6m2", "property": "point defect", "of": {"defect": "Pr on Er's site"}, "method": {"name": "HSE06 supercell at one k-point, with the atoms held where r²SCAN+rVV10 left them after a search in PBEsol, and corrected for its size, with the 4f electrons of Pr held in the core, as many as Pr³⁺ has", "program": "VASP 6.6.1, with our DFT code for the band gap and the permittivities, and pydefect 0.10.1 for the correction", "known_error": "This sort of defect wasn't checked systematically, but donors' levels deeper than 0.1 eV were 0.3 eV from measured ones on average, and anion vacancies' 0.5 eV; any level at which the 4f shell of Pr gains or loses an electron is missing, and so is any charge that needs one."}, "notes": ["Charges from +2 to −2 were calculated, in a supercell of 56 atoms whose images lie 10.1 Å apart. There, at one mean-value k-point, away from Γ, VASP relaxed 15 defect structures with PBEsol, and then, with r²SCAN+rVV10, the best at each charge that the defect held. A relaxation stops, often at its first step in the second functional, once it is predicted to gain under 4 meV more in the first or 8 meV in the second, and that gain is counted. One that runs out of steps may have up to 50 meV left. The size correction (after Kumagai and Oba) uses a static permittivity of 3.8 to 8.7 by axis.", "An electron that might trap itself beside it wasn't sought.", "The remaining notes are on the crystal's structure and ground state.", "Pr and Er are calculated as trivalent, with their 4f electrons held in the core, so those moments and levels are left out. Their PAW files are pslibrary's, regenerated with an added f projector that was set by agreement with VASP.", "The gap in r²SCAN+rVV10 is usually too narrow, but the 4f levels that are left out, above all Pr's and Tb's, can really lie inside a wide gap, and make the real one narrower still."], "caution": "Some of these results are doubtful; see the notes after them.", "values": {"stable_charges": null, "transition_levels": null}, "structure": {"cell": {"a": 3.813, "c": 12.943}, "sites": [["Pr", "1a", 0, 0, 0], ["Er", "1b", 0, 0, 0.5], ["H", "1c", "1/3", "2/3", 0], ["H", "1f", "2/3", "1/3", 0.5], ["Cl", "2h", "1/3", "2/3", 0.3691], ["Cl", "2i", "2/3", "1/3", 0.1424]], "relaxed_in": "r²SCAN+rVV10", "starting_structure": "a calculated one from the Open Quantum Materials Database"}, "ground_state": {"method": "r²SCAN+rVV10", "program": "our DFT code", "energy_above_hull_meV_per_atom": 31, "magnetic_order_without_4f_moments": "none"}, "notes_on_the_results": {"notes": ["VASP then ran HSE06 on two of the defect's structures and on the perfect cell, with the atoms held. Those are the states that were stable in r²SCAN or might become so, and the hybrid hasn't tested any other charge. The valence-band top is the perfect cell's highest level, moved by r²SCAN's step from its k-point to the true top, and the gap of 5.0 eV is HSE06's by our DFT code. The 4f electrons of Pr and Er are held in the core, so any band edge, level or trapping that they would bring is left out.", "Its levels in HSE06 aren't settled, since the study in r²SCAN, with self-interaction taken out, traps a hole on it, and the hybrid binds it less than that study does, and by under 0.6 eV if at all, on a structure from that study.", "Counting from the valence-band top, the study from r²SCAN+rVV10's energies, in the same gap, has (+1/0) at 0.58 eV. That study's energy at a charge of +1 isn't plain r²SCAN's, whose self-interaction tends to spread a carrier. The trapped hole's energy is taken from its orbital, as calculated in the same structure without that carrier. Not all of that study's levels are settled.", "These further numbers aren't settled. By HSE06's own states, at +1 and 0, (+1/0) lies 0.07 eV above the valence-band top."]}, "run_times": {"this_property": ["Our DFT code, r²SCAN single point, 2 runs (8 atoms): 4 s (72 k-points) and 5 s (300 k-points) on 4 vCPUs (AMD EPYC).", "Our DFT code, r²SCAN single point with band energies, 3 runs (8 atoms): from 8 s (72 k-points, bands at 8 k-points) to 15 s (72 k-points, bands at 64 k-points) on 4 vCPUs (Intel Xeon), summing to 31 s.", "Our DFT code, HSE06 single point with band energies (8 atoms, 50 k-points, bands at 1 k-point): 13 s on 16 vCPUs (AMD EPYC).", "Our DFT code, r²SCAN DFPT Γ-point phonons, permittivity and Born charges with their ground state (8 atoms, 72 k-points, 72-point k-mesh for the field's response in a reduced basis, 200-point k-mesh for the sum of the electric susceptibility): 1.7 min on 4 vCPUs (AMD EPYC).", "pydefect, finite-size charge corrections, 23 runs: 2 to 7 s each on 4 vCPUs, summing to 63 s.", "Its runs, timed or not, include those on the perfect crystal, and the semilocal search for the defect's structures."]}}